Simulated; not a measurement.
{"series": "Guests making the same hops into vacancies of amorphous Pd₈₀Si₂₀, in which only the guest changes", "guest": "Sn", "host": "amorphous Pd₈₀Si₂₀", "what": "One Sn atom on a site of Pd, hopping into a vacancy of that site's element beside it. A real glass needn't diffuse by vacancies, which can close up, above all when it's warm.", "method": "Plane-wave PAW DFT in our DFT code, in neutral cells at the host's own lattice, with a Gaussian smearing of 0.1 eV and no vibrational terms. r²SCAN relaxed the atoms to about 0.025 eV/Å, and ran climbing-image elastic bands to 0.06, at the one k-point (¼, ¼, ¼) and without the program's default test that a top has only one unstable direction. Its energies are single points with a search for lower electronic states, on a shifted 2×2×2 mesh, with a smooth cutoff centred on 510 eV, and are extrapolated to no smearing. PBEsol and RPBE have the same structures, scaled to the host's volume in that functional, with no relaxation or search of their own, so a very low barrier can come out negative. They start from r²SCAN's state, or for a foreign guest from V to Ni afresh, with a moment on it.", "search": "The learned potential PET-MAD-S 1.6 tried 24 random vacancies, each with up to three of its nearest like atoms. 17 stayed open at both ends of a hop with a barrier, and each took its easiest such hop. r²SCAN ran 12 of them for the host's own atom, and these are among those that it confirmed. So they aren't a fair sample of all its sites, and probably favour that atom over a guest. A guest starts from that atom's band. The potential also relaxed three bowed paths for it, and r²SCAN ran the lowest that went another way, if that was about as low. Other neighbours' hops, and the vacancy's way back round the guest, weren't tried.", "definitions": "The substitution energy is that of exchanging a host atom for the guest, with both elements as reservoirs. It and the binding count from any lower state to which the host relaxed once its atom was put back (host_settled_by_eV). A vacancy's formation energy is against its own element too. The binding is positive where the guest makes the vacancy cheaper to form. The barrier is the path's top over its start. The activation over the host's own atom is the guest's barrier, less that atom's on the same hop and less the binding. An element's reference is its crystal, relaxed in each functional: white (β) Sn; face-centred cubic Pd (μB an atom: 0.4 in r²SCAN, 0.2 in PBEsol, 0.4 in RPBE, though the real metal is no magnet). A rate is (kT/h) exp(−barrier/kT), with that prefactor assumed, for a guest that is already at the start. It ignores the hop back, and so is no rate of diffusion. Neighbours lie within 0.45 Å of the sum of the two covalent radii. Charges and volumes are Bader's, and are null where the program warned of unstable basins at or beside the guest, and for Be, whose charges proved erratic. Moments are Hirshfeld's, and in a host that is otherwise no magnet a small one on the cell alone may be an artefact. atoms_near lists those within 3.6 Å of the guest, by their x, y and z from it in Å. band is at the one k-point, and gives each image's distance of the guest from its start in Å, and its energy in eV. Of the other bands, an unfinished one was usually stopped as too high, so its top is no saddle, and one to no well ends under 0.05 eV below its top. band's_warnings are the program's own codes. estimated_change_at_a_relaxed_volume_eV comes from the pressures and the bulk modulus, and isn't included in any value.", "lab_check": "This missed its check. In 16 cases in Pd–Cu–Si and Fe–Ni–B glasses, changes between guests in the main method's mean activation over the host's own atom were set against those in measured activation energies of diffusion (as tabulated by Faupel et al., Rev. Mod. Phys., 2003). They were off by a mean of 0.92 eV, or 105% of their measured size, and 20 of the 45 over 0.3 eV had the right sign. No barrier, binding, substitution energy or vacancy's energy was checked by itself.", "known_errors": "Sites differ, and one guest's barriers in one host scatter by a median 60% of their mean. A missed path leaves a barrier too high. Twice as many bowed paths from another seed moved 48 barriers by a mean of 0.000 eV (0.0% of their mean size). Going from the one k-point to the mesh moved 1309 barriers of voids and vacancies by a mean of 0.05 eV (5% of their mean size), and a 3×3×3 mesh then moved 16 voids' barriers by a mean of 0.02 eV (1% of their mean size). VASP's r²SCAN, on the same structures, differed from 23 barriers by a mean of 0.005 eV (0.5% of their mean size). The test of a top's order left 13 voids' barriers unchanged, 12 of them in metallic glasses. Three more, in trial cells of nitrides, gave no comparison, as the repeat found a lower start. No larger cell was tried.", "the_host": {"cells": "3 periodic cells with no surface, chosen from four or five for a low energy and no strong Bragg peak, though so small a cell can be partly ordered or demixed. Learned potentials quenched them from the melt (NEP89, under 1 GPa, at about 2 and 8 K/ps). The learned PET-MAD-S 1.6 annealed each briefly and kept whichever of 490 or more local disturbances, swaps of unlike atoms among them, lowered it, and r²SCAN relaxed it to about zero stress. Such a glass can still settle further, and a deposited film can be more porous, less pure or crystalline.", "atoms_in_a_cell": {"Pd": 80, "Si": 20}, "in_r²SCAN_without_spin": {"density_g_cm3": 10.2, "one_cell's_rough_bulk_modulus_GPa": 170, "states_at_the_Fermi_level_per_eV_and_atom": 0.42, "mean_Bader_charges_e": {"Pd": -0.27, "Si": 1.08}}}, "over_the_hops": {"on_Pd_sites": {"substitution_energy_eV": {"count": 4, "mean": {"r²SCAN": -0.04, "PBEsol": -0.15, "RPBE": -0.05}, "r²SCAN's_range": [-0.78, 0.8], "r²SCAN's_standard_error": 0.36, "methods'_agreement_beyond_0.05_eV": {"on_each_member's_sign": {"agree": 4, "disagree": 0}, "on_each_pair's_order": {"agree": 6, "disagree": 0}}}, "binding_to_the_vacancy_eV": {"count": 3, "mean": {"r²SCAN": 0.26, "PBEsol": 0.24, "RPBE": 0.23}, "r²SCAN's_range": [0.2, 0.32], "r²SCAN's_standard_error": 0.04, "methods'_agreement_beyond_0.05_eV": {"on_each_member's_sign": {"agree": 3, "disagree": 0}, "on_each_pair's_order": {"agree": 0, "disagree": 0, "too_close_to_tell": 3}}}, "barrier_eV": {"count": 3, "mean": {"r²SCAN": 0.18, "PBEsol": 0.18, "RPBE": 0.14}, "r²SCAN's_range": [0.09, 0.24], "r²SCAN's_standard_error": 0.04, "methods'_agreement_beyond_0.05_eV": {"on_each_member's_sign": {"agree": 3, "disagree": 0}, "on_each_pair's_order": {"agree": 0, "disagree": 0, "too_close_to_tell": 3}}}, "activation_over_the_host's_own_atom_eV": {"count": 3, "mean": {"r²SCAN": -0.44, "PBEsol": -0.35, "RPBE": -0.45}, "r²SCAN's_range": [-0.57, -0.28], "r²SCAN's_standard_error": 0.08, "methods'_agreement_beyond_0.05_eV": {"on_each_member's_sign": {"agree": 3, "disagree": 0}, "on_each_pair's_order": {"agree": 3, "disagree": 0}}}}}, "hops": [{"hop": 1, "cell": 1, "between_sites_of": "Pd", "no_barrier": "The guest hardly rests at its start, as its path rises by under 0.05 eV, on the band or in the single points.", "no_binding": "The pair falls from its start with hardly any barrier, so that is no resting place.", "doubts": ["Some of these results are doubtful; see the notes after them."], "substitution_energy_eV": {"r²SCAN": -0.78, "PBEsol": -0.87, "RPBE": -0.73}, "barrier_of_the_host's_own_atom_eV": {"r²SCAN": 0.18, "PBEsol": 0.19, "RPBE": 0.17}, "vacancy's_formation_energy_with_no_guest_eV": {"PBEsol": 1.27, "RPBE": 0.98}, "in_r²SCAN": {"with_no_vacancy": {"distance_from_the_site_Å": 0.1, "neighbours": {"Pd": {"count": 9, "shortest_Å": 2.67, "mean_Å": 2.8}}, "charge_e": 0.81, "volume_Å³": 16.4, "moment_μB": 0.0}, "at_the_start": {"neighbours": {"Pd": {"count": 7, "shortest_Å": 2.58, "mean_Å": 2.74}}, "charge_e": 0.82, "volume_Å³": 18.0, "moment_μB": 0.0, "atoms_near": "Pd -0.91 2.30 0.75; Pd -0.11 -2.57 -0.65; Pd 1.27 -1.71 1.65; Pd -0.23 -0.36 -2.67; Pd -0.38 0.31 2.76; Pd 0.88 2.14 -1.61; Pd -1.68 -1.82 1.51; Si 2.97 -0.73 0.02; Si -1.51 2.28 -1.67; Pd 2.65 0.10 -2.20"}}, "notes_on_the_results": {"doubts": ["At the start, a host atom lies over 1 Å from its place in the hop of the host's own atom."]}}, {"hop": 2, "cell": 1, "between_sites_of": "Pd", "barrier_eV": {"r²SCAN": 0.24, "PBEsol": 0.2, "RPBE": 0.2}, "end_over_start_eV": {"r²SCAN": 0.15, "PBEsol": 0.16, "RPBE": 0.14}, "substitution_energy_eV": {"r²SCAN": -0.51, "PBEsol": -0.62, "RPBE": -0.5}, "binding_to_the_vacancy_eV": {"r²SCAN": 0.2, "PBEsol": 0.14, "RPBE": 0.21}, "activation_over_the_host's_own_atom_eV": {"r²SCAN": -0.28, "PBEsol": -0.05, "RPBE": -0.32}, "barrier_of_the_host's_own_atom_eV": {"r²SCAN": 0.32, "PBEsol": 0.11, "RPBE": 0.32}, "vacancy's_formation_energy_with_no_guest_eV": {"r²SCAN": 1.43, "PBEsol": 1.51, "RPBE": 1.29}, "log10_of_the_hop's_rate_per_s": {"100 °C": {"r²SCAN": 9.7, "PBEsol": 10.3, "RPBE": 10.1, "spread": 0.6}, "400 °C": {"r²SCAN": 11.4, "PBEsol": 11.7, "RPBE": 11.6, "spread": 0.3}}, "in_r²SCAN": {"with_no_vacancy": {"distance_from_the_site_Å": 0.1, "neighbours": {"Pd": {"count": 10, "shortest_Å": 2.63, "mean_Å": 2.82}}, "charge_e": 0.82, "volume_Å³": 15.9, "moment_μB": 0.0}, "at_the_start": {"neighbours": {"Pd": {"count": 10, "shortest_Å": 2.63, "mean_Å": 2.91}}, "charge_e": 0.82, "volume_Å³": 17.9, "moment_μB": 0.0, "atoms_near": "Pd -0.18 -1.94 1.76; Pd -1.34 2.16 -0.83; Pd 0.90 0.45 2.57; Pd 1.67 -0.38 -2.18; Pd 2.66 0.74 0.31; Pd -2.23 -0.25 -1.90; Pd 2.28 -1.88 0.35; Si -0.20 1.12 -2.81; Pd 1.14 2.77 1.06; Pd 1.53 2.28 -1.60; Pd -2.11 -2.40 -0.08; Si 0.41 -3.18 -0.31; Pd -0.40 -2.25 -2.40"}, "at_the_top": {"neighbours": {"Pd": {"count": 6, "shortest_Å": 2.58, "mean_Å": 2.78}}, "charge_e": 0.81, "volume_Å³": 18.9, "moment_μB": 0.0, "atoms_near": "Pd 0.56 -2.09 1.40; Pd -0.73 2.13 -1.32; Pd 1.65 0.39 2.10; Pd -1.38 -2.38 -0.52; Pd -1.64 -0.27 -2.39; Pd -1.47 -0.37 2.69; Si -2.95 1.15 -0.81; Si 0.31 2.34 2.35; Si 0.48 0.99 -3.17; Pd 1.84 2.74 0.63; Pd 3.34 0.73 -0.16; Si 1.08 -3.15 -0.79; Pd 2.92 -1.87 -0.08; Pd 2.36 -0.41 -2.58"}, "moving_most_across_the_top": "the guest", "at_the_end": {"neighbours": {"Pd": {"count": 7, "shortest_Å": 2.61, "mean_Å": 2.84}, "Si": {"count": 1, "shortest_Å": 2.93, "mean_Å": 2.93}}, "charge_e": 0.77, "volume_Å³": 19.0, "moment_μB": 0.0}, "jump_Å": 1.69, "neighbours_left_behind": 5, "other_atoms_that_moved_over_1_Å": [], "band": [[0.0, 0.0], [0.0, 0.0], [0.3, 0.08], [0.4, 0.13], [0.6, 0.19], [0.8, 0.23], [1.1, 0.19], [1.4, 0.13], [1.5, 0.1], [1.7, 0.08]], "moved_with_spin": false, "rise_in_the_cell's_pressure_from_start_to_top_GPa": -0.02, "estimated_change_at_a_relaxed_volume_eV": {"barrier": 0.0}}}, {"hop": 3, "cell": 2, "between_sites_of": "Pd", "barrier_eV": {"r²SCAN": 0.09, "PBEsol": 0.16, "RPBE": 0.05}, "end_over_start_eV": {"r²SCAN": -0.81, "PBEsol": -0.75, "RPBE": -0.75}, "substitution_energy_eV": {"r²SCAN": 0.31, "PBEsol": 0.22, "RPBE": 0.29}, "binding_to_the_vacancy_eV": {"r²SCAN": 0.25, "PBEsol": 0.22, "RPBE": 0.23}, "activation_over_the_host's_own_atom_eV": {"r²SCAN": -0.48, "PBEsol": -0.44, "RPBE": -0.48}, "barrier_of_the_host's_own_atom_eV": {"r²SCAN": 0.32, "PBEsol": 0.37, "RPBE": 0.31}, "vacancy's_formation_energy_with_no_guest_eV": {"r²SCAN": 1.72, "PBEsol": 1.92, "RPBE": 1.55}, "log10_of_the_hop's_rate_per_s": {"100 °C": {"r²SCAN": 11.6, "PBEsol": 10.7, "RPBE": 12.1, "spread": 1.4}, "400 °C": {"r²SCAN": 12.4, "PBEsol": 11.9, "RPBE": 12.7, "spread": 0.8}}, "in_r²SCAN": {"with_no_vacancy": {"distance_from_the_site_Å": 0.1, "neighbours": {"Pd": {"count": 10, "shortest_Å": 2.6, "mean_Å": 2.78}, "Si": {"count": 2, "shortest_Å": 2.8, "mean_Å": 2.84}}, "charge_e": 0.86, "volume_Å³": 14.8, "moment_μB": 0.0}, "at_the_start": {"neighbours": {"Pd": {"count": 9, "shortest_Å": 2.58, "mean_Å": 2.81}, "Si": {"count": 2, "shortest_Å": 2.74, "mean_Å": 2.82}}, "charge_e": 0.84, "volume_Å³": 16.4, "moment_μB": 0.0, "atoms_near": "Pd 0.46 0.76 -2.43; Pd -2.03 -0.35 -1.67; Pd -0.10 -1.11 2.43; Pd 2.10 -1.18 -1.19; Si 1.81 -1.79 1.02; Pd 0.64 2.45 1.12; Pd -2.47 -0.69 1.06; Si -1.40 1.24 2.22; Pd -1.78 2.31 -0.06; Pd 2.58 1.50 -0.71; Si 0.42 2.81 -1.24; Pd 2.34 0.40 2.04; Si -1.61 -2.90 1.31"}, "at_the_top": {"neighbours": {"Pd": {"count": 7, "shortest_Å": 2.55, "mean_Å": 2.78}, "Si": {"count": 1, "shortest_Å": 2.72, "mean_Å": 2.72}}, "charge_e": 0.84, "volume_Å³": 17.6, "moment_μB": 0.0, "atoms_near": "Pd -2.03 0.19 -1.52; Pd 0.61 1.33 -2.12; Pd 2.35 -0.60 -0.91; Pd -2.31 -0.20 1.30; Pd 0.10 -0.51 2.64; Si 2.09 -1.08 1.36; Si -1.13 1.71 2.39; Pd -1.59 2.77 0.14; Pd -0.05 -1.18 -2.98; Si -1.46 -2.44 1.58; Pd 0.80 2.97 1.39; Pd 2.75 2.07 -0.44; Si 0.56 3.34 -0.93"}, "moving_most_across_the_top": "the guest", "at_the_end": {"neighbours": {"Pd": {"count": 9, "shortest_Å": 2.64, "mean_Å": 2.86}, "Si": {"count": 1, "shortest_Å": 2.81, "mean_Å": 2.81}}, "charge_e": 0.76, "volume_Å³": 17.4, "moment_μB": 0.0}, "jump_Å": 2.62, "neighbours_left_behind": 9, "other_atoms_that_moved_over_1_Å": [], "band": [[0.0, 0.0], [0.2, 0.04], [0.6, 0.13], [1.2, -0.04], [1.6, -0.31], [2.1, -0.7], [2.4, -0.88], [2.6, -0.94]], "moved_with_spin": false, "rise_in_the_cell's_pressure_from_start_to_top_GPa": 0.25, "estimated_change_at_a_relaxed_volume_eV": {"barrier": -0.01}}}, {"hop": 4, "cell": 3, "between_sites_of": "Pd", "barrier_eV": {"r²SCAN": 0.2, "PBEsol": 0.17, "RPBE": 0.15}, "end_over_start_eV": {"r²SCAN": -0.38, "PBEsol": -0.47, "RPBE": -0.41}, "substitution_energy_eV": {"r²SCAN": 0.8, "PBEsol": 0.69, "RPBE": 0.73}, "binding_to_the_vacancy_eV": {"r²SCAN": 0.32, "PBEsol": 0.37, "RPBE": 0.25}, "activation_over_the_host's_own_atom_eV": {"r²SCAN": -0.57, "PBEsol": -0.55, "RPBE": -0.54}, "barrier_of_the_host's_own_atom_eV": {"r²SCAN": 0.45, "PBEsol": 0.36, "RPBE": 0.44}, "vacancy's_formation_energy_with_no_guest_eV": {"r²SCAN": 1.2, "PBEsol": 1.44, "RPBE": 1.07}, "log10_of_the_hop's_rate_per_s": {"100 °C": {"r²SCAN": 10.2, "PBEsol": 10.5, "RPBE": 10.9, "spread": 0.7}, "400 °C": {"r²SCAN": 11.7, "PBEsol": 11.8, "RPBE": 12.0, "spread": 0.3}}, "in_r²SCAN": {"with_no_vacancy": {"distance_from_the_site_Å": 0.2, "neighbours": {"Pd": {"count": 9, "shortest_Å": 2.68, "mean_Å": 2.8}, "Si": {"count": 3, "shortest_Å": 2.78, "mean_Å": 2.85}}, "charge_e": 0.72, "volume_Å³": 15.8, "moment_μB": 0.0}, "at_the_start": {"neighbours": {"Pd": {"count": 7, "shortest_Å": 2.61, "mean_Å": 2.78}, "Si": {"count": 1, "shortest_Å": 2.87, "mean_Å": 2.87}}, "charge_e": 0.72, "volume_Å³": 18.1, "moment_μB": 0.0, "atoms_near": "Pd -0.14 -1.16 2.34; Pd 2.36 0.77 -1.01; Pd 0.12 2.60 -0.68; Pd 0.50 -0.97 -2.48; Si -2.36 -0.43 1.57; Pd -2.21 -0.88 -1.63; Pd 2.18 0.96 1.74; Pd -0.41 2.16 2.01; Si -0.91 1.02 -2.75; Pd 2.43 -2.12 -0.48; Si 2.18 -1.48 1.97; Pd -2.60 1.88 -0.88"}, "at_the_top": {"neighbours": {"Pd": {"count": 6, "shortest_Å": 2.58, "mean_Å": 2.74}}, "charge_e": 0.78, "volume_Å³": 17.9, "moment_μB": 0.0, "atoms_near": "Pd -0.17 -0.14 2.57; Pd 0.40 -0.01 -2.57; Pd 0.47 -2.47 1.16; Pd -2.27 0.00 -1.59; Pd 2.19 1.59 -0.82; Pd 2.55 -1.23 -0.42; Si -2.35 0.58 1.85; Si 2.14 -0.58 2.11; Si -0.92 2.04 -2.19; Pd 0.67 -2.77 -1.78; Pd 2.07 1.83 1.92; Pd -2.32 -1.82 1.70; Pd 0.00 3.43 -0.40; Pd -2.10 -2.75 -0.87"}, "moving_most_across_the_top": "the guest", "at_the_end": {"neighbours": {"Pd": {"count": 8, "shortest_Å": 2.66, "mean_Å": 2.75}}, "charge_e": 0.85, "volume_Å³": 17.0, "moment_μB": 0.0}, "jump_Å": 2.29, "neighbours_left_behind": 5, "other_atoms_that_moved_over_1_Å": [], "band": [[0.0, 0.0], [0.1, 0.06], [0.9, 0.18], [1.7, -0.09], [2.0, -0.21], [2.2, -0.34], [2.3, -0.37]], "moved_with_spin": false, "rise_in_the_cell's_pressure_from_start_to_top_GPa": -0.03, "estimated_change_at_a_relaxed_volume_eV": {"barrier": 0.0}}, "notes_on_the_results": {"doubts": ["At the end, a host atom lies over 1 Å from its place in the hop of the host's own atom."]}}], "run_times": ["r²SCAN relaxations and elastic bands in our DFT code, for a hop into a vacancy, 4 runs (99 atoms): 26 to 36 s each on one H200.", "searches for lower electronic states, and single points in r²SCAN, PBEsol and RPBE, in our DFT code, 4 runs (99 atoms): 2,471 to 2,570 s each on 16 vCPUs (AMD EPYC, Intel Xeon).", "a search for paths on the learned potential PET-MAD-S 1.6, 4 runs (99 atoms): 53 to 634 s each on 4 vCPUs (AMD EPYC).", "r²SCAN relaxations and elastic bands in our DFT code, for a hop into a vacancy, 4 runs (99 atoms): 23 to 35 s each on one H100.", "searches for lower electronic states, and single points in r²SCAN, PBEsol and RPBE, in our DFT code, 9 runs (99 to 100 atoms): 31 to 94 s each on one H100.", "r²SCAN relaxations in our DFT code, of a guest on the host's site, 4 runs (100 atoms): 156 to 203 s each on 8 vCPUs (AMD EPYC 9755).", "r²SCAN relaxation of an element's crystal in our DFT code, 2 runs (1 to 2 atoms): 9 to 33 s each on 8 vCPUs (AMD EPYC).", "PBEsol relaxation of an element's crystal in our DFT code, 2 runs (1 to 2 atoms): 9 to 26 s each on 8 vCPUs (AMD EPYC).", "RPBE relaxation of an element's crystal in our DFT code, 2 runs (1 to 2 atoms): 8 to 28 s each on 8 vCPUs (AMD EPYC).", "searches for lower electronic states, and single points in r²SCAN, PBEsol and RPBE, in our DFT code, 2 runs (100 atoms): 31 to 34 s each on one H200."]}